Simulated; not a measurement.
{"formula": "Zr4VNi4P4", "space_group": "I4/m", "property": "plasma frequency and Fermi velocity", "method": {"name": "r²SCAN", "program": "The DFT code and BoltzTraP2 26.3.1", "known_error": "In our tests on 28 metals, its plasma frequencies missed the measured ones by 13% in the median and were mostly too high, most of all in the magnets Fe and FeSn, at 1.7 and 2.6 times the measured."}, "notes": ["BoltzTraP2 interpolated the bands from 1311 irreducible k-points. The sums over the Fermi surface are at 300 K, without spin–orbit coupling. The plasma frequency is Drude's, unscreened. All electrons are taken to have one mean free path λ, which isn't calculated. Correlations that make electrons heavier are left out."], "values": {"plasma_frequency_eV": 2.57, "rms_fermi_velocity_1e5_m_per_s": 2.3, "resistivity_times_mean_free_path_1e-16_ohm_m2": 18.7, "lowest_plasma_frequency_eV": 2.4, "highest_plasma_frequency_eV": 2.89, "resistivity_times_mean_free_path_along_best_axis_1e-16_ohm_m2": 15.5, "resistivity_times_mean_free_path_along_worst_axis_1e-16_ohm_m2": 20.9}, "structure": {"cell": {"a": 10.04, "c": 3.655}, "sites": [["Zr", "8h", 0.3029, 0.3732, 0], ["V", "2a", 0, 0, 0], ["Ni", "8h", 0.108, 0.5803, 0], ["P", "8h", 0.0561, 0.2578, 0]], "relaxed_in": "r²SCAN", "starting_structure": "a calculated one, made by putting other elements into a structure from the Materials Project or the Crystallography Open Database and relaxing it with the learned potential PET-OMat"}, "ground_state": {"method": "r²SCAN", "program": "dft", "energy_above_hull_meV_per_atom": 69, "magnetic_order": "none"}, "notes_on_the_results": {"notes": ["The plasma frequency is 2.40 eV in the ab plane and 2.89 along c, with a root mean square of 2.57. On their own k-mesh, these sums have 0.68 states per eV and atom at the Fermi level.", "The resistivity times λ is 20.9 × 10⁻¹⁶ Ω m² in the ab plane and 15.5 along c, with a harmonic mean of 18.7."]}, "run_times": {"this_property": ["r²SCAN single point with band energies, 8 runs (13 atoms, 324 k-points): from 11 s (bands at 96 k-points) to 24 s (bands at 655 k-points) on 16 vCPUs (AMD EPYC), summing to 2.3 min.", "BoltzTraP2, band interpolation and Boltzmann transport, 4 runs (13 atoms): from 2 s (6 bands, 96 irreducible k-points) to 10 s (7 bands, 1,311 irreducible k-points) on 4 vCPUs (AMD EPYC), summing to 18 s.", "Together these used 39 vCPU-minutes."]}}